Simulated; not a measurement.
{"formula": "SrCrRuP2", "space_group": "I-4m2", "property": "Mössbauer parameters", "of": {"nucleus": "99Ru"}, "method": {"name": "r²SCAN", "program": "dft", "known_error": "In our tests its isomer shifts missed 11 measured ones by 0.06 mm/s on average, of a range of 1.9."}, "notes": ["The parameters are for atoms at rest. Velocities are for the γ ray of 89.4 keV. The coupling is eQVzz, for the excited level's tabulated quadrupole moment Q of +231 mb (Stone, IAEA, INDC(NDS)-0833, 2021).", "The hyperfine field rests on the calculated magnetic order, leaves out its orbital and dipolar parts, which can be as large, and isn't given as a value. In our tests on two oxides, with parallel spins, it was 0.9 and 2.9 times the measured one.", "The isomer shift is against Ru metal, from the density at the nucleus by a straight line that is fitted to the measured shifts of 11 sites. Four of those are complex ions, which we calculated in salts of our own choice. We haven't compared this nucleus's calculated couplings with measured ones.", "The gradients are those of the magnetic state, whose order, uneven filling of the orbitals or slight distortion can give a site a gradient or an asymmetry that the structure's symmetry forbids.", "The remaining notes are on the crystal's structure and ground state.", "r²SCAN can give a metal moments that are too large, or that the real one lacks, and can choose the wrong order."], "structure": {"cell": {"a": 3.985, "c": 11.664}, "sites": [["Sr", "2a", 0, 0, 0], ["Cr", "2c", 0, 0.5, 0.25], ["Ru", "2d", 0, 0.5, 0.75], ["P", "4e", 0, 0, 0.3547]], "relaxed_in": "r²SCAN", "starting_structure": "a calculated one from the Alexandria database"}, "values": {"sites": {"Ru": {"isomer_shift_mm_per_s": -0.35, "quadrupole_coupling_mm_per_s": 0.3, "Vzz_1e21_V_per_m2": 3.88, "asymmetry": 0, "Vzz_axis": "along c", "contact_hyperfine_field_T": null}}}, "ground_state": {"method": "r²SCAN", "program": "dft", "energy_above_hull_meV_per_atom": 0, "magnetic_order": "antiferromagnetic"}, "notes_on_the_results": {"notes": ["At Ru the calculation gives a contact hyperfine field of size 11.7 T.", "By Löwdin's projections, Ru's d orbitals hold 7.47 electrons, and dxy + dx²−y² − (dxz + dyz)/2 − dz² is −0.22, with z along the axis of Vzz. These counts move charge from anions to cations, so they compare only between sites with like neighbours, and to about 0.03 electron. A positive imbalance makes Vzz more positive, but uneven p orbitals, which aren't counted, often outweigh it."]}, "run_times": {"this_property": ["r²SCAN single point with electric field gradients, 2 runs (10 atoms, spin-polarised): 30 s (1,014 k-points) and 53 s (2,250 k-points) on 16 vCPUs (AMD EPYC).", "r²SCAN single point (10 atoms, 486 k-points, spin-polarised): 17 s on 16 vCPUs (AMD EPYC).", "Together these used 27 vCPU-minutes."]}}